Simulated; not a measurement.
{"series": "Guests making the same hops into vacancies of amorphous Ni₅₅W₄₅, in which only the guest changes", "guest": "Ir", "host": "amorphous Ni₅₅W₄₅", "what": "One Ir atom on a site of Ni or W, hopping into a vacancy of that site's element beside it. A real glass needn't diffuse by vacancies, which can close up, above all when it's warm.", "method": "Plane-wave PAW DFT in our DFT code, in neutral cells at the host's own lattice, with a Gaussian smearing of 0.1 eV and no vibrational terms. r²SCAN relaxed the atoms to about 0.025 eV/Å, and ran climbing-image elastic bands to 0.06, at the one k-point (¼, ¼, ¼) and without the program's default test that a top has only one unstable direction. Its energies are single points with a search for lower electronic states, on a shifted 2×2×2 mesh, with a smooth cutoff centred on 570 eV, and are extrapolated to no smearing. PBEsol and RPBE have the same structures, scaled to the host's volume in that functional, with no relaxation or search of their own, so a very low barrier can come out negative. They start from r²SCAN's state, or for a foreign guest from V to Ni afresh, with a moment on it.", "search": "The learned potential PET-MAD-S 1.6 tried 24 random vacancies, each with up to three of its nearest like atoms. 18 stayed open at both ends of a hop with a barrier, and each took its easiest such hop. r²SCAN ran 12 of them for the host's own atom, and these are among those that it confirmed. So they aren't a fair sample of all its sites, and probably favour that atom over a guest. A guest starts from that atom's band. The potential also relaxed three bowed paths for it, and r²SCAN ran the lowest that went another way, if that was about as low. Other neighbours' hops, and the vacancy's way back round the guest, weren't tried.", "definitions": "The substitution energy is that of exchanging a host atom for the guest, with both elements as reservoirs. It and the binding count from any lower state to which the host relaxed once its atom was put back (host_settled_by_eV). A vacancy's formation energy is against its own element too. The binding is positive where the guest makes the vacancy cheaper to form. The barrier is the path's top over its start. The activation over the host's own atom is the guest's barrier, less that atom's on the same hop and less the binding. An element's reference is its crystal, relaxed in each functional: face-centred cubic Ir; face-centred cubic Ni (μB an atom: 0.7 in r²SCAN, 0.6 in PBEsol, 0.7 in RPBE); body-centred cubic W. A rate is (kT/h) exp(−barrier/kT), with that prefactor assumed, for a guest that is already at the start. It ignores the hop back, and so is no rate of diffusion. Neighbours lie within 0.45 Å of the sum of the two covalent radii. Charges and volumes are Bader's, and are null where the program warned of unstable basins at or beside the guest, and for Be, whose charges proved erratic. Moments are Hirshfeld's, and in a host that is otherwise no magnet a small one on the cell alone may be an artefact. atoms_near lists those within 3.6 Å of the guest, by their x, y and z from it in Å. band is at the one k-point, and gives each image's distance of the guest from its start in Å, and its energy in eV. Of the other bands, an unfinished one was usually stopped as too high, so its top is no saddle, and one to no well ends under 0.05 eV below its top. band's_warnings are the program's own codes. estimated_change_at_a_relaxed_volume_eV comes from the pressures and the bulk modulus, and isn't included in any value.", "lab_check": "This missed its check. In 14 cases in glasses of metals alone, changes between guests in the main method's mean activation over the host's own atom were set against those in measured activation energies of diffusion (Hahn et al., 1987; Dörner and Mehrer, 1991; Sharma et al., 1994; Faupel et al., 2003). They were off by a mean of 0.28 eV, or 99% of their measured size, and 3 of the 6 over 0.3 eV had the right sign. No barrier, binding, substitution energy or vacancy's energy was checked by itself.", "known_errors": "Sites differ, and one guest's barriers in one host scatter by a median 60% of their mean. A missed path leaves a barrier too high. Twice as many bowed paths from another seed moved 48 barriers by a mean of 0.000 eV (0.0% of their mean size). Going from the one k-point to the mesh moved 1309 barriers of voids and vacancies by a mean of 0.05 eV (5% of their mean size), and a 3×3×3 mesh then moved 16 voids' barriers by a mean of 0.02 eV (1% of their mean size). VASP's r²SCAN, on the same structures, differed from 23 barriers by a mean of 0.005 eV (0.5% of their mean size). The test of a top's order left 13 voids' barriers unchanged, 12 of them in metallic glasses. Three more, in trial cells of nitrides, gave no comparison, as the repeat found a lower start. No larger cell was tried.", "the_host": {"cells": "3 periodic cells with no surface, chosen from four or five for a low energy and no strong Bragg peak, though so small a cell can be partly ordered or demixed. Learned potentials quenched them from the melt (NEP89, under 1 GPa, at about 2 and 30 K/ps; PET-MAD-S 1.6 at about 60 K/ps). The learned PET-MAD-S 1.6 annealed each briefly and kept whichever of 520 or more local disturbances, swaps of unlike atoms among them, lowered it, and r²SCAN relaxed it to about zero stress. Such a glass can still settle further, and a deposited film can be more porous, less pure or crystalline.", "atoms_in_a_cell": {"Ni": 55, "W": 45}, "in_r²SCAN_without_spin": {"density_g_cm3": 14.75, "one_cell's_rough_bulk_modulus_GPa": 280, "states_at_the_Fermi_level_per_eV_and_atom": 0.85, "mean_Bader_charges_e": {"Ni": -0.38, "W": 0.46}}}, "over_the_hops": {"on_Ni_sites": {"substitution_energy_eV": {"count": 3, "mean": {"r²SCAN": -0.26, "PBEsol": -0.11, "RPBE": -0.21}, "r²SCAN's_range": [-0.56, 0.02], "r²SCAN's_standard_error": 0.17, "methods'_agreement_beyond_0.05_eV": {"on_each_member's_sign": {"agree": 2, "disagree": 0, "too_close_to_tell": 1}, "on_each_pair's_order": {"agree": 3, "disagree": 0}}}, "binding_to_the_vacancy_eV": {"count": 3, "mean": {"r²SCAN": 0.09, "PBEsol": 0.06, "RPBE": 0.08}, "r²SCAN's_range": [0.02, 0.2], "r²SCAN's_standard_error": 0.06, "methods'_agreement_beyond_0.05_eV": {"on_each_member's_sign": {"agree": 1, "disagree": 0, "too_close_to_tell": 2}, "on_each_pair's_order": {"agree": 2, "disagree": 0, "too_close_to_tell": 1}}}, "barrier_eV": {"count": 3, "mean": {"r²SCAN": 0.93, "PBEsol": 0.91, "RPBE": 0.86}, "r²SCAN's_range": [0.3, 2.12], "r²SCAN's_standard_error": 0.59, "methods'_agreement_beyond_0.05_eV": {"on_each_member's_sign": {"agree": 3, "disagree": 0}, "on_each_pair's_order": {"agree": 2, "disagree": 0, "too_close_to_tell": 1}}}, "activation_over_the_host's_own_atom_eV": {"count": 3, "mean": {"r²SCAN": 0.05, "PBEsol": 0.06, "RPBE": 0.06}, "r²SCAN's_range": [-0.13, 0.23], "r²SCAN's_standard_error": 0.1, "methods'_agreement_beyond_0.05_eV": {"on_each_member's_sign": {"agree": 2, "disagree": 0, "too_close_to_tell": 1}, "on_each_pair's_order": {"agree": 2, "disagree": 0, "too_close_to_tell": 1}}}}, "on_W_sites": {"substitution_energy_eV": {"count": 1, "mean": {"r²SCAN": -0.31, "PBEsol": -0.26, "RPBE": -0.28}, "methods'_agreement_beyond_0.05_eV": {"on_each_member's_sign": {"agree": 1, "disagree": 0}}}, "binding_to_the_vacancy_eV": {"count": 1, "mean": {"r²SCAN": 0.08, "PBEsol": 0.03, "RPBE": 0.06}, "methods'_agreement_beyond_0.05_eV": {"on_each_member's_sign": {"agree": 0, "disagree": 0, "too_close_to_tell": 1}}}, "barrier_eV": {"count": 1, "mean": {"r²SCAN": 0.71, "PBEsol": 0.73, "RPBE": 0.67}, "methods'_agreement_beyond_0.05_eV": {"on_each_member's_sign": {"agree": 1, "disagree": 0}}}, "activation_over_the_host's_own_atom_eV": {"count": 1, "mean": {"r²SCAN": -0.33, "PBEsol": -0.23, "RPBE": -0.3}, "methods'_agreement_beyond_0.05_eV": {"on_each_member's_sign": {"agree": 1, "disagree": 0}}}}}, "hops": [{"hop": 1, "cell": 2, "between_sites_of": "Ni", "barrier_eV": {"r²SCAN": 0.37, "PBEsol": 0.32, "RPBE": 0.3}, "end_over_start_eV": {"r²SCAN": -0.85, "PBEsol": -0.91, "RPBE": -0.85}, "substitution_energy_eV": {"r²SCAN": -0.25, "PBEsol": -0.12, "RPBE": -0.23}, "binding_to_the_vacancy_eV": {"r²SCAN": 0.2, "PBEsol": 0.14, "RPBE": 0.13}, "activation_over_the_host's_own_atom_eV": {"r²SCAN": -0.13, "PBEsol": -0.06, "RPBE": -0.06}, "barrier_of_the_host's_own_atom_eV": {"r²SCAN": 0.3, "PBEsol": 0.24, "RPBE": 0.23}, "vacancy's_formation_energy_with_no_guest_eV": {"r²SCAN": 2.0, "PBEsol": 2.16, "RPBE": 1.98}, "log10_of_the_hop's_rate_per_s": {"100 °C": {"r²SCAN": 7.9, "PBEsol": 8.6, "RPBE": 8.8, "spread": 0.9}, "400 °C": {"r²SCAN": 10.4, "PBEsol": 10.8, "RPBE": 10.9, "spread": 0.5}}, "in_r²SCAN": {"with_no_vacancy": {"distance_from_the_site_Å": 0.1, "neighbours": {"Ni": {"count": 5, "shortest_Å": 2.45, "mean_Å": 2.55}, "W": {"count": 7, "shortest_Å": 2.53, "mean_Å": 2.77}}, "charge_e": -1.11, "volume_Å³": 16.9, "moment_μB": 0.0}, "at_the_start": {"neighbours": {"Ni": {"count": 4, "shortest_Å": 2.43, "mean_Å": 2.57}, "W": {"count": 7, "shortest_Å": 2.56, "mean_Å": 2.75}}, "charge_e": -1.1, "volume_Å³": 18.0, "moment_μB": 0.0, "atoms_near": "Ni -2.31 -0.73 0.20; Ni 0.97 -2.20 0.68; Ni 1.56 -1.36 -1.51; W 0.57 2.44 0.55; W 2.03 0.13 1.60; W -1.73 1.58 -1.25; W 0.59 0.96 -2.42; W -0.94 -1.73 -1.83; Ni 2.51 0.96 -0.68; W -1.81 1.36 1.67; W -1.30 -2.92 0.65; Ni 0.36 1.21 3.03"}, "at_the_top": {"neighbours": {"Ni": {"count": 4, "shortest_Å": 2.41, "mean_Å": 2.59}, "W": {"count": 7, "shortest_Å": 2.52, "mean_Å": 2.81}}, "charge_e": -1.04, "volume_Å³": 18.7, "moment_μB": 0.0, "atoms_near": "Ni -2.28 -0.62 -0.49; W 2.40 0.25 0.74; Ni 1.32 -2.20 -0.15; W -1.65 1.63 1.12; W 0.96 2.48 -0.07; W -1.23 1.51 -1.85; Ni 1.74 -0.73 -1.92; Ni 0.70 1.18 2.33; W -0.69 -1.41 -2.41; W -1.00 -2.78 -0.07; W -2.82 -0.65 1.81; Ni 3.02 1.29 -1.43"}, "moving_most_across_the_top": "the guest", "at_the_end": {"neighbours": {"Ni": {"count": 5, "shortest_Å": 2.53, "mean_Å": 2.63}, "W": {"count": 7, "shortest_Å": 2.58, "mean_Å": 2.79}}, "charge_e": -0.98, "volume_Å³": 18.1, "moment_μB": 0.0}, "jump_Å": 2.35, "neighbours_left_behind": 6, "other_atoms_that_moved_over_1_Å": [], "band": [[0.0, 0.0], [0.1, 0.09], [0.4, 0.14], [0.8, 0.2], [1.2, 0.15], [1.8, -0.27], [2.1, -0.66], [2.4, -0.85]], "moved_with_spin": false, "rise_in_the_cell's_pressure_from_start_to_top_GPa": -0.07, "estimated_change_at_a_relaxed_volume_eV": {"barrier": 0.0}}}, {"hop": 2, "cell": 2, "between_sites_of": "W", "barrier_eV": {"r²SCAN": 0.71, "PBEsol": 0.73, "RPBE": 0.67}, "end_over_start_eV": {"r²SCAN": 0.24, "PBEsol": 0.27, "RPBE": 0.23}, "substitution_energy_eV": {"r²SCAN": -0.31, "PBEsol": -0.26, "RPBE": -0.28}, "binding_to_the_vacancy_eV": {"r²SCAN": 0.08, "PBEsol": 0.03, "RPBE": 0.06}, "activation_over_the_host's_own_atom_eV": {"r²SCAN": -0.33, "PBEsol": -0.23, "RPBE": -0.3}, "barrier_of_the_host's_own_atom_eV": {"r²SCAN": 0.96, "PBEsol": 0.93, "RPBE": 0.91}, "vacancy's_formation_energy_with_no_guest_eV": {"r²SCAN": 1.84, "PBEsol": 1.93, "RPBE": 1.64}, "log10_of_the_hop's_rate_per_s": {"100 °C": {"r²SCAN": 3.3, "PBEsol": 3.1, "RPBE": 3.9, "spread": 0.8}, "400 °C": {"r²SCAN": 7.8, "PBEsol": 7.7, "RPBE": 8.2, "spread": 0.5}}, "in_r²SCAN": {"with_no_vacancy": {"distance_from_the_site_Å": 0.3, "neighbours": {"Ni": {"count": 3, "shortest_Å": 2.54, "mean_Å": 2.58}, "W": {"count": 8, "shortest_Å": 2.59, "mean_Å": 2.79}}, "charge_e": -1.05, "volume_Å³": 18.1, "moment_μB": 0.0}, "at_the_start": {"neighbours": {"Ni": {"count": 5, "shortest_Å": 2.54, "mean_Å": 2.71}, "W": {"count": 8, "shortest_Å": 2.63, "mean_Å": 2.96}}, "charge_e": -0.89, "volume_Å³": 19.2, "moment_μB": 0.0, "atoms_near": "Ni -1.57 -1.98 -0.27; Ni 0.30 2.58 0.14; Ni 0.80 1.48 -2.02; W 2.43 1.01 0.11; W 0.22 1.14 2.42; W -2.13 -0.03 1.66; Ni 1.70 -1.17 1.80; W 0.27 -1.78 -2.11; Ni -1.43 0.89 -2.50; W -2.99 0.07 -0.75; W -0.52 -1.96 2.36; W 0.62 -3.19 0.18; Ni 2.49 -0.31 -2.11; W 2.79 -1.94 -0.34"}, "at_the_top": {"neighbours": {"Ni": {"count": 5, "shortest_Å": 2.49, "mean_Å": 2.67}, "W": {"count": 6, "shortest_Å": 2.57, "mean_Å": 2.91}}, "charge_e": -0.77, "volume_Å³": 19.4, "moment_μB": 0.0, "atoms_near": "Ni 1.62 1.87 0.29; Ni 1.68 0.42 -1.88; W -2.29 -1.03 -0.53; Ni -0.71 -0.11 -2.51; W 1.12 0.02 2.40; W -1.36 -1.13 2.00; Ni -0.50 -2.70 -0.04; Ni -2.33 1.30 -1.24; W 0.05 2.28 -2.02; W 3.01 -0.25 0.39; Ni -2.75 0.98 1.14; Ni -1.29 3.00 0.09; Ni -1.08 1.22 2.88; W 1.21 -2.64 -1.89"}, "moving_most_across_the_top": "the guest", "at_the_end": {"neighbours": {"Ni": {"count": 8, "shortest_Å": 2.51, "mean_Å": 2.69}, "W": {"count": 4, "shortest_Å": 2.57, "mean_Å": 2.7}}, "charge_e": -0.82, "volume_Å³": 18.4, "moment_μB": 0.0}, "jump_Å": 2.09, "neighbours_left_behind": 7, "other_atoms_that_moved_over_1_Å": [], "band": [[0.0, 0.0], [0.3, 0.11], [0.9, 0.43], [1.4, 0.7], [1.8, 0.56], [2.0, 0.4], [2.1, 0.36]], "moved_with_spin": false, "rise_in_the_cell's_pressure_from_start_to_top_GPa": 0.35, "estimated_change_at_a_relaxed_volume_eV": {"barrier": 0.02}}}, {"hop": 3, "cell": 3, "between_sites_of": "Ni", "barrier_eV": {"r²SCAN": 2.12, "PBEsol": 2.18, "RPBE": 2.02}, "end_over_start_eV": {"r²SCAN": 1.94, "PBEsol": 2.04, "RPBE": 1.87}, "substitution_energy_eV": {"r²SCAN": -0.56, "PBEsol": -0.42, "RPBE": -0.43}, "binding_to_the_vacancy_eV": {"r²SCAN": 0.02, "PBEsol": -0.01, "RPBE": 0.05}, "activation_over_the_host's_own_atom_eV": {"r²SCAN": 0.23, "PBEsol": 0.26, "RPBE": 0.2}, "barrier_of_the_host's_own_atom_eV": {"r²SCAN": 1.86, "PBEsol": 1.93, "RPBE": 1.76}, "vacancy's_formation_energy_with_no_guest_eV": {"r²SCAN": 0.44, "PBEsol": 0.55, "RPBE": 0.39}, "log10_of_the_hop's_rate_per_s": {"100 °C": {"r²SCAN": -15.7, "PBEsol": -16.6, "RPBE": -14.3, "spread": 2.3}, "400 °C": {"r²SCAN": -2.7, "PBEsol": -3.2, "RPBE": -1.9, "spread": 1.3}}, "in_r²SCAN": {"with_no_vacancy": {"distance_from_the_site_Å": 0.0, "neighbours": {"Ni": {"count": 7, "shortest_Å": 2.46, "mean_Å": 2.65}, "W": {"count": 7, "shortest_Å": 2.65, "mean_Å": 2.86}}, "charge_e": -0.94, "volume_Å³": 17.3, "moment_μB": 0.0}, "at_the_start": {"neighbours": {"Ni": {"count": 5, "shortest_Å": 2.51, "mean_Å": 2.62}, "W": {"count": 7, "shortest_Å": 2.49, "mean_Å": 2.78}}, "charge_e": -1.05, "volume_Å³": 17.8, "moment_μB": 0.0, "atoms_near": "W 1.71 0.99 1.51; Ni -1.92 0.80 -1.41; Ni 1.18 -1.58 -1.60; Ni 2.35 0.40 -0.97; Ni 0.28 0.54 -2.51; W -2.23 -1.48 0.25; W 0.70 -2.55 0.66; W -2.30 0.83 1.31; W 0.77 2.44 -1.16; Ni -0.53 2.68 0.87; W -0.32 -1.17 2.63; W -1.23 -1.80 -2.17; Ni -0.45 1.37 2.85"}, "at_the_top": {"neighbours": {"Ni": {"count": 6, "shortest_Å": 2.48, "mean_Å": 2.75}, "W": {"count": 5, "shortest_Å": 2.45, "mean_Å": 2.78}}, "charge_e": -0.89, "volume_Å³": 19.3, "moment_μB": 0.0, "atoms_near": "W 0.54 2.21 0.93; Ni 1.14 0.95 -1.99; W -0.58 -2.43 -0.33; W -1.76 -0.81 1.75; Ni 2.09 -1.52 -0.37; Ni -0.20 -1.05 -2.40; Ni 0.31 0.40 2.62; W 1.25 -1.91 1.98; Ni 2.48 0.31 1.74; Ni -1.67 1.76 1.85; W 3.17 0.75 -0.57; W -3.25 -1.07 -0.77; W -0.39 2.94 -2.03"}, "moving_most_across_the_top": "the guest", "at_the_end": {"neighbours": {"Ni": {"count": 5, "shortest_Å": 2.43, "mean_Å": 2.58}, "W": {"count": 5, "shortest_Å": 2.46, "mean_Å": 2.66}}, "charge_e": -0.97, "volume_Å³": 18.6, "moment_μB": 0.0}, "jump_Å": 2.13, "neighbours_left_behind": 7, "other_atoms_that_moved_over_1_Å": [], "band": [[0.0, 0.0], [0.0, 0.1], [0.2, 0.22], [0.5, 0.62], [1.1, 1.64], [1.6, 2.19], [2.0, 2.02], [2.1, 1.95]], "moved_with_spin": false, "rise_in_the_cell's_pressure_from_start_to_top_GPa": 1.02, "estimated_change_at_a_relaxed_volume_eV": {"barrier": 0.01}}}, {"hop": 4, "cell": 3, "between_sites_of": "Ni", "barrier_eV": {"r²SCAN": 0.3, "PBEsol": 0.22, "RPBE": 0.26}, "end_over_start_eV": {"r²SCAN": -1.56, "PBEsol": -1.65, "RPBE": -1.42}, "substitution_energy_eV": {"r²SCAN": 0.02, "PBEsol": 0.22, "RPBE": 0.04}, "binding_to_the_vacancy_eV": {"r²SCAN": 0.04, "PBEsol": 0.05, "RPBE": 0.06}, "activation_over_the_host's_own_atom_eV": {"r²SCAN": 0.03, "PBEsol": -0.02, "RPBE": 0.02}, "barrier_of_the_host's_own_atom_eV": {"r²SCAN": 0.22, "PBEsol": 0.19, "RPBE": 0.18}, "vacancy's_formation_energy_with_no_guest_eV": {"r²SCAN": 1.72, "PBEsol": 1.88, "RPBE": 1.65}, "log10_of_the_hop's_rate_per_s": {"100 °C": {"r²SCAN": 8.9, "PBEsol": 9.9, "RPBE": 9.4, "spread": 1.0}, "400 °C": {"r²SCAN": 10.9, "PBEsol": 11.5, "RPBE": 11.2, "spread": 0.6}}, "in_r²SCAN": {"with_no_vacancy": {"distance_from_the_site_Å": 0.0, "neighbours": {"Ni": {"count": 7, "shortest_Å": 2.39, "mean_Å": 2.56}, "W": {"count": 4, "shortest_Å": 2.44, "mean_Å": 2.59}}, "charge_e": -0.95, "volume_Å³": 16.5, "moment_μB": 0.0}, "at_the_start": {"neighbours": {"Ni": {"count": 6, "shortest_Å": 2.39, "mean_Å": 2.55}, "W": {"count": 4, "shortest_Å": 2.43, "mean_Å": 2.59}}, "charge_e": -0.91, "volume_Å³": 17.5, "moment_μB": 0.0, "atoms_near": "Ni -1.59 1.74 -0.40; W -0.26 -2.38 0.46; W 0.86 0.48 2.29; Ni -1.91 -0.01 1.63; W 0.21 0.96 -2.32; Ni 1.49 -1.31 -1.56; Ni 0.88 2.37 0.13; Ni 1.99 -1.57 0.79; Ni -2.41 -1.15 -0.31; W -1.13 -1.37 -2.33; Ni -0.63 -1.55 3.09; W -1.07 2.62 2.11"}, "at_the_top": {"neighbours": {"Ni": {"count": 5, "shortest_Å": 2.4, "mean_Å": 2.56}, "W": {"count": 6, "shortest_Å": 2.49, "mean_Å": 2.91}}, "charge_e": -0.87, "volume_Å³": 18.2, "moment_μB": 0.0, "atoms_near": "Ni 0.89 -1.65 -1.49; Ni 0.14 2.39 0.37; W -0.57 0.75 -2.30; W 0.14 0.30 2.47; Ni 1.44 -1.83 0.91; W -0.90 -2.27 0.66; Ni -2.11 1.47 -0.28; Ni -2.34 -0.12 1.67; W -1.78 -1.53 -2.07; W 2.20 0.21 -2.53; Ni -3.14 -1.32 -0.13; W 3.32 -0.82 -0.42"}, "moving_most_across_the_top": "the guest", "at_the_end": {"neighbours": {"Ni": {"count": 5, "shortest_Å": 2.47, "mean_Å": 2.59}, "W": {"count": 6, "shortest_Å": 2.56, "mean_Å": 2.68}}, "charge_e": -1.1, "volume_Å³": 17.7, "moment_μB": 0.0}, "jump_Å": 2.32, "neighbours_left_behind": 5, "other_atoms_that_moved_over_1_Å": [], "band": [[0.0, 0.0], [0.3, 0.17], [0.7, 0.38], [1.3, -0.07], [1.8, -1.17], [2.1, -1.35], [2.3, -1.5]], "moved_with_spin": false, "rise_in_the_cell's_pressure_from_start_to_top_GPa": -0.22, "estimated_change_at_a_relaxed_volume_eV": {"barrier": 0.0}}}], "run_times": ["r²SCAN relaxations and elastic bands in our DFT code, for a hop into a vacancy, 4 runs (99 atoms): 25 to 39 s each on one H200.", "searches for lower electronic states, and single points in r²SCAN, PBEsol and RPBE, in our DFT code, 11 runs (99 to 100 atoms): 1,354 to 5,442 s each on 16 vCPUs (AMD EPYC, Intel Xeon).", "a search for paths on the learned potential PET-MAD-S 1.6, 4 runs (99 atoms): 810 to 955 s each on 4 vCPUs (AMD EPYC).", "r²SCAN relaxations and elastic bands in our DFT code, for a hop into a vacancy, 4 runs (99 atoms): 424 to 783 s each on 16 vCPUs (AMD EPYC, Intel Xeon).", "searches for lower electronic states, and single points in r²SCAN, PBEsol and RPBE, in our DFT code, 4 runs (99 atoms): 121 to 171 s each on one H200.", "r²SCAN relaxations in our DFT code, of a guest on the host's site, 4 runs (100 atoms): 182 to 262 s each on 8 vCPUs (AMD EPYC).", "r²SCAN relaxation of an element's crystal in our DFT code, 3 runs (1 atoms): 9 to 20 s each on 8 vCPUs (AMD EPYC).", "PBEsol relaxation of an element's crystal in our DFT code, 3 runs (1 atoms): 7 to 20 s each on 8 vCPUs (AMD EPYC, Intel Xeon).", "RPBE relaxation of an element's crystal in our DFT code, 3 runs (1 atoms): 7 to 13 s each on 8 vCPUs (AMD EPYC)."]}